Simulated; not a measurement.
{"material": "amorphous SiO₂/largely crystalline HfO₂ with an oxide layer of 75% La and 25% Nb", "family": "dipole layers between amorphous silica and largely crystalline hafnia", "design": {"dopant": "Nb", "codopant": "La", "share": 75}, "added_cations_1e14_per_cm2": {"La": 5.44, "Nb": 1.81}, "method": "Learned potentials made this structure. NEP89 quenched the two films, and PET-MAD relaxed them, and then, with every mass set to 25 u, melted the middle of the stack at 5000 K, held it at 3200 K for 4.5 ps, cooled it to 1400 K in 9 ps and then to 100 K, and relaxed it. r²SCAN at 500 eV (PAW, Γ point, dipole correction) then relaxed it for up to 12 steps, towards 0.12 eV/Å. Atoms tagged 0 stayed where the potentials put them, and those tagged 2 moved as one body. The undoped stacks' and crystalline oxides' values were calculated beforehand in the DFT code, with the same PAW files. A threshold shift is the vacuum step of a blank, which is the same stack with a layer of HfO₂, less this stack's.", "check_against_measurements": "This method missed its check: for six elements, differences between mean shifts were 0.32 V off, where 0.25 was allowed and predicting no change gives 0.44. That supports a large change's direction, and not its size. The other quantities are unchecked. No measured shift was compared for Nb.", "limits": "There is no silicon channel, gate metal or fixed charge, and the layer was put at the interface by hand. The potentials have no explicit long-range electrostatics. PET-MAD's energies favour large dipoles more than r²SCAN's do, so it probably exaggerates differences between layers. The slab's free faces can set its gap. The melt's height is fixed by an assumed volume for each oxide, which the added thickness mostly repeats.", "note": "This is one small glass. Its step scatters from glass to glass by 0.6 to 1.2 V, depending on the layer, so only the mean of many is a prediction. A state's shares are as the DFT code divides it among the atoms, and another division would give other shares.", "zero_of_the_shifts": "The blank only adds HfO₂ to HfO₂, which should shift nothing, yet its vacuum step lies 0.26 ± 0.05 V from that of the stack with no layer, for an unknown cause. So the zero of these shifts is unsure by about that much, and those from the blank were mostly more negative than the measured ones.", "threshold_shift_of_all_cells_V": {"mean": -0.548, "standard_error": 0.065, "cells": 128, "mean_from_the_stack_with_no_layer": -0.283}, "r2SCAN": {"vacuum_step_hafnia_less_silica_eV": -0.832, "slab_gap_eV": 3.796, "highest_filled_state_shares": {"O": 0.94, "Si": 0.0, "Hf": 0.05, "Nb": 0.01, "La": 0.0}, "lowest_empty_state_shares": {"O": 0.34, "Si": 0.0, "Hf": 0.07, "Nb": 0.52, "La": 0.07}, "threshold_shift_V": -0.87, "largest_force_left_eV_per_angstrom": 0.112, "dopants": {"La": {"effective_coordination_number": 4.92, "oxygen_bond_angstrom": 2.404, "share_of_its_oxygens_on_Si": 0.41, "share_of_its_oxygens_on_Hf": 0.5}, "Nb": {"effective_coordination_number": 4.72, "oxygen_bond_angstrom": 1.94, "share_of_its_oxygens_on_Si": 0.0, "share_of_its_oxygens_on_Hf": 0.73}}, "Si_O_Si_bridges": 44, "oxygens_on_one_Si": 8, "O_O_bonds": 0}, "structure_from_the_learned_potentials": {"cell_angstrom": [10.5, 10.5, 29.0], "elements": "O O O O O Si Si Si Si O Si Si O O O O O O O O Si Si O O Si Si O O O O Si O O Si Si O O Si O O Si Si Si Si O Si O O O O O O Si Si O O O Si O O O O O Si O O O O O Si O O Hf O Hf Hf Hf Hf O O O O O O O O O O O Hf O O O O O O O O O O O O O O Hf Hf Hf O O O O O Hf Hf Hf O O O O O Hf Hf Hf Hf Hf Hf O Hf O Hf Hf O O O O O Hf Hf O O Hf O O O Nb O O O O O O Nb O O La La O La O La La La O O O O", "tags": "0110100111100100111001010110001111000011111110111000011100000000001110012211112111212112212221211212122112122121212112121221222211221111212221121111111111111111111111", "positions_angstrom": [[1.5, 6.109, 8.402], [9.946, 5.764, 9.751], [1.091, 3.785, 10.823], [9.453, 1.032, 5.075], [0.644, 10.029, 13.118], [4.208, 8.184, 6.08], [9.647, 2.476, 5.87], [8.628, 5.238, 13.38], [0.786, 1.147, 12.94], [5.472, 0.603, 10.892], [7.529, 3.955, 9.342], [3.072, 6.487, 8.269], [7.533, 4.379, 7.771], [7.485, 6.12, 12.628], [8.498, 3.562, 5.457], [2.8, 2.696, 7.394], [2.063, 1.544, 9.579], [9.587, 4.56, 12.222], [3.854, 9.204, 10.36], [9.347, 2.106, 7.433], [7.524, 4.675, 6.185], [0.162, 5.121, 11.083], [7.769, 8.031, 7.514], [3.644, 3.263, 10.749], [6.704, 9.218, 7.544], [0.149, 6.903, 8.774], [8.01, 4.183, 14.44], [3.265, 4.152, 5.31], [8.193, 6.123, 5.8], [9.105, 8.671, 5.274], [2.186, 2.576, 10.837], [5.119, 5.204, 11.713], [9.169, 0.632, 9.599], [6.218, 2.0, 11.169], [9.963, 10.041, 5.586], [0.976, 9.902, 5.067], [5.645, 8.907, 6.359], [2.952, 1.328, 8.259], [5.528, 2.758, 12.425], [2.149, 1.512, 12.077], [6.483, 5.989, 11.384], [4.336, 7.686, 10.894], [9.026, 1.789, 10.743], [4.331, 3.858, 12.125], [10.181, 1.632, 11.826], [2.338, 2.895, 5.838], [7.701, 1.598, 11.655], [3.581, 6.728, 9.817], [7.24, 5.328, 10.135], [3.351, 7.867, 7.433], [0.69, 3.065, 5.705], [9.98, 10.101, 7.209], [4.397, 5.188, 5.948], [4.94, 10.228, 9.67], [5.958, 9.207, 8.973], [5.929, 7.471, 10.996], [5.934, 4.643, 5.745], [2.359, 10.478, 5.682], [3.961, 5.355, 7.516], [3.424, 9.337, 5.26], [2.252, 0.192, 7.314], [2.692, 1.472, 5.088], [4.458, 0.77, 8.522], [8.807, 7.499, 6.407], [10.143, 7.243, 7.27], [4.354, 6.725, 5.333], [0.369, 8.238, 9.626], [8.872, 3.201, 9.917], [6.353, 2.894, 9.798], [9.003, 0.622, 7.99], [7.481, 0.161, 7.56], [3.669, 7.685, 12.372], [3.88, 5.155, 23.504], [5.03, 3.404, 23.929], [7.897, 8.512, 19.639], [5.302, 3.376, 18.5], [0.404, 7.144, 18.633], [0.49, 10.436, 18.38], [10.28, 3.414, 23.933], [1.516, 10.487, 20.183], [1.193, 5.192, 18.392], [2.6, 3.779, 15.894], [2.588, 3.412, 23.88], [6.616, 3.374, 20.264], [5.351, 5.155, 22.115], [6.952, 2.192, 18.031], [4.07, 1.893, 18.072], [5.35, 8.657, 22.113], [10.277, 10.413, 23.928], [4.099, 7.593, 14.467], [7.835, 10.411, 23.878], [7.877, 8.661, 21.921], [5.351, 1.658, 22.11], [4.437, 6.85, 16.53], [2.585, 10.409, 23.875], [0.883, 2.022, 14.281], [6.666, 6.925, 20.271], [2.629, 1.664, 21.92], [1.543, 1.805, 18.152], [2.628, 8.662, 21.916], [9.739, 8.964, 19.046], [5.027, 10.408, 23.925], [5.025, 6.906, 23.928], [3.026, 9.186, 14.941], [5.292, 6.905, 18.359], [1.216, 10.414, 22.402], [2.942, 1.717, 19.796], [7.878, 5.16, 21.923], [10.276, 6.91, 23.929], [3.94, 6.965, 19.839], [7.834, 6.914, 23.879], [4.953, 5.622, 14.454], [6.469, 3.408, 22.403], [7.928, 1.747, 19.719], [1.219, 3.414, 22.405], [4.056, 5.034, 18.11], [2.413, 6.461, 14.899], [7.88, 1.663, 21.922], [7.198, 10.365, 20.067], [7.837, 3.411, 23.88], [2.719, 5.146, 19.803], [3.878, 8.657, 23.501], [9.128, 8.66, 23.506], [7.835, 5.108, 19.874], [6.465, 6.907, 22.404], [9.131, 5.16, 23.507], [2.584, 6.912, 23.871], [3.883, 1.657, 23.504], [9.508, 3.971, 16.989], [0.152, 3.346, 18.491], [6.466, 10.409, 22.403], [0.1, 8.662, 22.116], [1.442, 3.408, 20.256], [9.086, 6.524, 19.292], [7.075, 8.004, 17.846], [1.796, 8.657, 18.316], [9.132, 1.663, 23.507], [3.175, 8.916, 19.812], [0.101, 1.666, 22.117], [2.629, 5.157, 21.918], [1.214, 6.911, 22.4], [1.45, 6.842, 20.35], [3.191, 3.98, 13.206], [0.1, 5.162, 22.114], [5.96, 9.604, 16.58], [3.984, 3.484, 20.103], [6.674, 5.209, 18.219], [9.598, 6.199, 14.274], [10.268, 7.161, 16.746], [0.868, 10.38, 16.442], [5.869, 8.52, 15.092], [4.094, 4.965, 15.937], [4.737, 8.932, 18.148], [5.412, 3.646, 16.325], [0.876, 8.462, 15.18], [1.456, 8.538, 11.475], [9.577, 1.357, 18.682], [1.209, 4.551, 14.146], [1.001, 6.264, 11.867], [2.772, 1.303, 16.005], [7.194, 2.153, 15.75], [8.408, 5.874, 16.383], [4.07, 0.097, 20.153], [9.151, 3.58, 19.826], [7.603, 10.405, 16.457], [5.167, 0.658, 15.899]]}, "structure_after_r2SCAN": {"cell_angstrom": [10.5, 10.5, 29.0], "elements": "O O O O O Si Si Si Si O Si Si O O O O O O O O Si Si O O Si Si O O O O Si O O Si Si O O Si O O Si Si Si Si O Si O O O O O O Si Si O O O Si O O O O O Si O O O O O Si O O Hf O Hf Hf Hf Hf O O O O O O O O O O O Hf O O O O O O O O O O O O O O Hf Hf Hf O O O O O Hf Hf Hf O O O O O Hf Hf Hf Hf Hf Hf O Hf O Hf Hf O O O O O Hf Hf O O Hf O O O Nb O O O O O O Nb O O La La O La O La La La O O O O", "tags": "0110100111100100111001010110001111000011111110111000011100000000001110012211112111212112212221211212122112122121212112121221222211221111212221121111111111111111111111", "positions_angstrom": [[1.5, 6.109, 8.402], [9.902, 5.821, 9.714], [1.041, 3.843, 10.755], [9.453, 1.032, 5.075], [0.581, 10.248, 13.2], [4.208, 8.184, 6.08], [9.647, 2.476, 5.87], [8.588, 5.408, 13.303], [0.732, 1.357, 12.948], [5.405, 0.61, 10.903], [7.448, 3.986, 9.343], [3.072, 6.487, 8.269], [7.533, 4.379, 7.771], [7.537, 6.341, 12.491], [8.498, 3.562, 5.457], [2.8, 2.696, 7.394], [2.099, 1.6, 9.589], [9.547, 4.65, 12.19], [3.778, 9.228, 10.261], [9.347, 2.106, 7.433], [7.524, 4.675, 6.185], [0.118, 5.174, 11.036], [7.769, 8.031, 7.514], [3.596, 3.412, 10.827], [6.704, 9.218, 7.544], [0.168, 6.938, 8.769], [7.842, 4.436, 14.345], [3.265, 4.152, 5.31], [8.193, 6.123, 5.8], [9.105, 8.671, 5.274], [2.166, 2.666, 10.823], [5.151, 5.257, 11.83], [9.164, 0.663, 9.597], [6.16, 2.009, 11.166], [9.963, 10.041, 5.586], [0.976, 9.902, 5.067], [5.645, 8.907, 6.359], [2.952, 1.328, 8.259], [5.492, 2.766, 12.436], [2.109, 1.641, 12.085], [6.437, 6.086, 11.355], [4.24, 7.741, 10.86], [8.977, 1.837, 10.723], [4.328, 3.923, 12.212], [10.134, 1.746, 11.797], [2.338, 2.895, 5.838], [7.649, 1.592, 11.61], [3.575, 6.705, 9.81], [7.129, 5.378, 10.088], [3.351, 7.867, 7.433], [0.69, 3.065, 5.705], [9.98, 10.101, 7.209], [4.397, 5.188, 5.948], [4.921, 10.228, 9.661], [5.967, 9.223, 8.977], [5.83, 7.545, 10.981], [5.934, 4.643, 5.745], [2.359, 10.478, 5.682], [3.961, 5.355, 7.516], [3.424, 9.337, 5.26], [2.252, 0.192, 7.314], [2.692, 1.472, 5.088], [4.458, 0.77, 8.522], [8.807, 7.499, 6.407], [10.143, 7.243, 7.27], [4.354, 6.725, 5.333], [0.42, 8.271, 9.615], [8.797, 3.25, 9.913], [6.277, 2.916, 9.797], [9.003, 0.622, 7.99], [7.481, 0.161, 7.56], [3.559, 7.834, 12.325], [3.608, 5.784, 23.465], [4.758, 4.033, 23.89], [7.643, 9.141, 19.623], [5.061, 3.97, 18.46], [0.081, 7.752, 18.624], [0.24, 11.066, 18.32], [10.007, 4.043, 23.894], [1.236, 11.07, 20.122], [0.924, 5.814, 18.386], [2.348, 4.337, 15.959], [2.315, 4.041, 23.84], [6.356, 4.011, 20.225], [5.078, 5.785, 22.076], [6.71, 2.787, 18.016], [3.862, 2.447, 18.091], [5.077, 9.286, 22.073], [10.004, 11.042, 23.888], [4.13, 8.043, 14.386], [7.562, 11.04, 23.839], [7.604, 9.29, 21.882], [5.078, 2.288, 22.071], [4.253, 7.458, 16.484], [2.313, 11.038, 23.836], [0.791, 2.376, 14.183], [6.366, 7.538, 20.222], [2.357, 2.293, 21.881], [1.312, 2.418, 18.132], [2.355, 9.292, 21.876], [9.449, 9.61, 18.935], [4.755, 11.037, 23.886], [4.752, 7.535, 23.888], [3.006, 9.589, 14.82], [5.05, 7.502, 18.364], [0.943, 11.043, 22.363], [2.688, 2.318, 19.774], [7.606, 5.789, 21.884], [10.003, 7.539, 23.89], [3.668, 7.548, 19.816], [7.561, 7.543, 23.839], [4.985, 6.128, 14.536], [6.196, 4.037, 22.364], [7.687, 2.381, 19.685], [0.946, 4.043, 22.365], [3.812, 5.648, 18.054], [2.422, 6.812, 14.826], [7.607, 2.292, 21.883], [6.96, 11.001, 20.046], [7.565, 4.04, 23.84], [2.455, 5.764, 19.766], [3.605, 9.286, 23.462], [8.856, 9.29, 23.467], [7.581, 5.74, 19.835], [6.192, 7.536, 22.364], [8.859, 5.789, 23.468], [2.311, 7.542, 23.832], [3.611, 2.286, 23.464], [9.247, 4.581, 16.99], [-0.091, 3.95, 18.472], [6.194, 11.038, 22.364], [-0.173, 9.292, 22.077], [1.175, 4.023, 20.228], [8.833, 7.224, 19.464], [6.811, 8.619, 17.836], [1.504, 9.218, 18.212], [8.859, 2.292, 23.468], [2.882, 9.488, 19.762], [-0.171, 2.295, 22.077], [2.356, 5.787, 21.879], [0.941, 7.541, 22.36], [1.198, 7.504, 20.305], [3.294, 4.073, 13.395], [-0.173, 5.791, 22.075], [5.769, 10.069, 16.544], [3.718, 4.106, 20.054], [6.456, 5.821, 18.15], [9.561, 6.359, 14.193], [9.954, 7.673, 16.724], [0.734, 10.989, 16.4], [5.837, 9.012, 15.006], [3.86, 5.566, 15.924], [4.466, 9.493, 18.13], [5.116, 4.13, 16.306], [0.926, 8.964, 15.387], [1.329, 8.644, 11.555], [9.343, 1.988, 18.662], [1.162, 4.892, 14.051], [0.984, 6.308, 11.809], [2.652, 1.955, 16.01], [6.886, 2.629, 15.701], [8.148, 6.36, 16.213], [3.771, 0.666, 20.142], [8.898, 4.224, 19.788], [7.365, 10.941, 16.488], [4.934, 1.117, 15.868]]}, "run_times": ["melt and quench of 2 cells with the learned potential PET-MAD, 64 runs (166 atoms): 2,450 to 6,468 s each on 4 vCPUs (AMD EPYC, Intel Xeon).", "r²SCAN relaxation, 128 runs (166 atoms): 124 to 1,191 s each on 16 vCPUs (AMD EPYC, Intel Xeon).", "HSE06 single point, 4 runs (166 atoms): 526 to 824 s each on 16 vCPUs (AMD EPYC, Intel Xeon)."]}